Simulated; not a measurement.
{"material": "amorphous Nb₀.₉Ga₀.₁O₂.₄ on GaN", "family": "amorphous insulators on GaN and silicon carbide", "design": {"channel": "GaN", "host": "Nb", "guest": "Ga", "share": 0.1, "nitrogen": 0}, "what": "one periodic stack of amorphous Nb₀.₉Ga₀.₁O₂.₄ and GaN(0001), with two interfaces", "formula": "Ga123Nb27H18N120O81", "method": "Quenched from the melt with the learned potential PET-MAD, and partly relaxed in r²SCAN with the channel's inner planes held. The barriers use this stack's line-up, HSE06 edges for the channel, and dielectric-dependent PBE0 edges for the vibrating glass. The channel is two mirrored halves, whose backs are capped with hydrogen and face each other across a gap.", "check_against_measurements": {"summary": "Barriers for holes were compared with 18 photoemission values from three groups, mostly of simple oxides on GaN. A change of insulator within one group's values was 0.63 eV off, against 1.03 eV for predicting no change, but among the metal oxides alone it was hardly better than predicting no change. Barriers for electrons failed the same check (1.6 eV off, no better than no change), and oxynitrides, the interface's own dipole and the other properties are unchecked.", "properties": {"barrier for holes": {"bar": "missed, with an error in a change of 0.63 eV, where 0.5 was allowed and predicting no change gives 1.03", "least_change_taken_as_resolved": "0.65 eV"}}, "failed": {"barrier for electrons": "an error in a change of 1.63 eV, against a bar of 0.50 and 1.60 for predicting no change"}}, "known_limit": "Against 12 measured cases on GaN and SiC, ten of this method's conduction edges were within about 0.8 eV, as often high as low. MgO's was about 3 eV too low, and that of an oxide of Al and Ti 1.5 eV too high. So a change in the barrier for electrons between insulators was no better than predicting none.", "caveats": ["By our own rule, a cell is partly crystallised if its cations' strongest Bragg peak is over half a perfect crystal's. Glassy ones have 0.15 to 0.4 of it, and some lie between.", "The hybrid's gaps of these glasses can miss those of real films by about 2 eV either way. Silica's is 9.9 eV against a measured 8.9 (Afanas'ev and Stesmans, 2000), and MgO's barriers on GaN are 2.3 eV for holes and 0.1 for electrons, against a measured 1.2 and 2.8 (Supardan and colleagues, 2019)."], "quench_ps": 13.8, "partly_crystallised": false, "strongest_bragg_peak_of_the_cations": 0.341, "barriers_ev": {"electrons": 0.951, "holes": 1.304}, "r2scan_gap_at_one_k_point_ev": 2.255, "largest_force_left_ev_angstrom": 0.026, "structure_from_learned_potential": {"lattice_angstrom": [[9.567, 5.524, 0.0], [-9.567, 5.524, 0.0], [0.0, 0.0, 50.731]], "sites_fractional": [["Ga", 0.9978, 0.5017, 0.5527], ["Ga", 0.1674, 0.8401, 0.5506], ["Ga", 0.9996, 0.9986, 0.5536], ["Ga", 0.1677, 0.3332, 0.5521], ["Ga", 0.3341, 0.6705, 0.5513], ["Ga", 0.335, 0.1624, 0.5556], ["Ga", 0.4992, 0.5013, 0.5529], ["Ga", 0.6683, 0.8373, 0.5566], ["Ga", 0.4996, 0.0026, 0.55], ["Ga", 0.6636, 0.3352, 0.5524], ["Ga", 0.8399, 0.6697, 0.5537], ["Ga", 0.8333, 0.1691, 0.5512], ["N", 0.1653, 0.6698, 0.5402], ["N", 0.3364, 0.0046, 0.5386], ["N", 0.1691, 0.1658, 0.5421], ["N", 0.3339, 0.5022, 0.54], ["N", 0.5038, 0.8348, 0.5407], ["N", 0.4946, 0.3325, 0.5402], ["N", 0.6697, 0.6709, 0.5428], ["N", 0.8325, 1.0, 0.5412], ["N", 0.6671, 0.1708, 0.5395], ["N", 0.8325, 0.5006, 0.5405], ["N", 0.9988, 0.8354, 0.5389], ["N", 0.0008, 0.3352, 0.5401], ["Ga", 0.1662, 0.6671, 0.5016], ["Ga", 0.3337, 0.0015, 0.501], ["Ga", 0.1675, 0.1659, 0.5027], ["Ga", 0.3337, 0.5, 0.5016], ["Ga", 0.5014, 0.8333, 0.5019], ["Ga", 0.4984, 0.3324, 0.5021], ["Ga", 0.6675, 0.6679, 0.503], ["Ga", 0.833, 0.999, 0.5024], ["Ga", 0.6669, 0.1679, 0.5013], ["Ga", 0.8332, 0.5003, 0.502], ["Ga", 0.9994, 0.8336, 0.5013], ["Ga", 0.0002, 0.3337, 0.5016], ["N", 0.0, 0.5, 0.4893], ["N", 0.1667, 0.8333, 0.4893], ["N", 0.0, 0.0, 0.4893], ["N", 0.1667, 0.3333, 0.4893], ["N", 0.3333, 0.6667, 0.4893], ["N", 0.3333, 0.1667, 0.4893], ["N", 0.5, 0.5, 0.4893], ["N", 0.6667, 0.8333, 0.4893], ["N", 0.5, 0.0, 0.4893], ["N", 0.6667, 0.3333, 0.4893], ["N", 0.8333, 0.6667, 0.4893], ["N", 0.8333, 0.1667, 0.4893], ["Ga", 0.0, 0.5, 0.4507], ["Ga", 0.1667, 0.8333, 0.4507], ["Ga", 0.0, 0.0, 0.4507], ["Ga", 0.1667, 0.3333, 0.4507], ["Ga", 0.3333, 0.6667, 0.4507], ["Ga", 0.3333, 0.1667, 0.4507], ["Ga", 0.5, 0.5, 0.4507], ["Ga", 0.6667, 0.8333, 0.4507], ["Ga", 0.5, 0.0, 0.4507], ["Ga", 0.6667, 0.3333, 0.4507], ["Ga", 0.8333, 0.6667, 0.4507], ["Ga", 0.8333, 0.1667, 0.4507], ["N", 0.1667, 0.6667, 0.4381], ["N", 0.3333, 1.0, 0.4381], ["N", 0.1667, 0.1667, 0.4381], ["N", 0.3333, 0.5, 0.4381], ["N", 0.5, 0.8333, 0.4381], ["N", 0.5, 0.3333, 0.4381], ["N", 0.6667, 0.6667, 0.4381], ["N", 0.8333, 1.0, 0.4381], ["N", 0.6667, 0.1667, 0.4381], ["N", 0.8333, 0.5, 0.4381], ["N", 0.0, 0.8333, 0.4381], ["N", 1.0, 0.3333, 0.4381], ["Ga", 0.1667, 0.6667, 0.3995], ["Ga", 0.3333, 1.0, 0.3995], ["Ga", 0.1667, 0.1667, 0.3995], ["Ga", 0.3333, 0.5, 0.3995], ["Ga", 0.5, 0.8333, 0.3995], ["Ga", 0.5, 0.3333, 0.3995], ["Ga", 0.6667, 0.6667, 0.3995], ["Ga", 0.8333, 1.0, 0.3995], ["Ga", 0.6667, 0.1667, 0.3995], ["Ga", 0.8333, 0.5, 0.3995], ["Ga", 0.0, 0.8333, 0.3995], ["Ga", 1.0, 0.3333, 0.3995], ["N", 0.0, 0.5, 0.3869], ["N", 0.1667, 0.8333, 0.3869], ["N", 0.0, 0.0, 0.3869], ["N", 0.1667, 0.3333, 0.3869], ["N", 0.3333, 0.6667, 0.3869], ["N", 0.3333, 0.1667, 0.3869], ["N", 0.5, 0.5, 0.3869], ["N", 0.6667, 0.8333, 0.3869], ["N", 0.5, 0.0, 0.3869], ["N", 0.6667, 0.3333, 0.3869], ["N", 0.8333, 0.6667, 0.3869], ["N", 0.8333, 0.1667, 0.3869], ["Ga", 0.0, 0.5, 0.3483], ["Ga", 0.1667, 0.8333, 0.3483], ["Ga", 0.0, 0.0, 0.3483], ["Ga", 0.1667, 0.3333, 0.3483], ["Ga", 0.3333, 0.6667, 0.3483], ["Ga", 0.3333, 0.1667, 0.3483], ["Ga", 0.5, 0.5, 0.3483], ["Ga", 0.6667, 0.8333, 0.3483], ["Ga", 0.5, 0.0, 0.3483], ["Ga", 0.6667, 0.3333, 0.3483], ["Ga", 0.8333, 0.6667, 0.3483], ["Ga", 0.8333, 0.1667, 0.3483], ["N", 0.1667, 0.6667, 0.3357], ["N", 0.3333, 1.0, 0.3357], ["N", 0.1667, 0.1667, 0.3357], ["N", 0.3333, 0.5, 0.3357], ["N", 0.5, 0.8333, 0.3357], ["N", 0.5, 0.3333, 0.3357], ["N", 0.6667, 0.6667, 0.3357], ["N", 0.8333, 1.0, 0.3357], ["N", 0.6667, 0.1667, 0.3357], ["N", 0.8333, 0.5, 0.3357], ["N", 0.0, 0.8333, 0.3357], ["N", 1.0, 0.3333, 0.3357], ["H", 0.3333, 1.0, 0.3156], ["H", 0.1667, 0.1667, 0.3156], ["H", 0.3333, 0.5, 0.3156], ["H", 0.5, 0.8333, 0.3156], ["H", 0.6667, 0.6667, 0.3156], ["H", 0.6667, 0.1667, 0.3156], ["H", 0.8333, 0.5, 0.3156], ["H", 0.0, 0.8333, 0.3156], ["H", 1.0, 0.3333, 0.3156], ["Ga", 0.996, 0.5005, 0.9986], ["Ga", 0.1621, 0.8312, 0.0017], ["Ga", 0.9953, 0.9974, 0.0006], ["Ga", 0.1636, 0.3339, 0.0006], ["Ga", 0.3313, 0.666, 0.9998], ["Ga", 0.3317, 0.1661, 0.0013], ["Ga", 0.4966, 0.5016, 0.9995], ["Ga", 0.6675, 0.8332, 0.0001], ["Ga", 0.498, 0.9984, 0.0011], ["Ga", 0.6658, 0.3313, 0.9984], ["Ga", 0.8288, 0.6651, 0.9993], ["Ga", 0.8338, 0.1689, 0.9995], ["N", 0.164, 0.664, 0.0127], ["N", 0.3305, 0.9995, 0.0132], ["N", 0.1631, 0.1656, 0.013], ["N", 0.3295, 0.4994, 0.0127], ["N", 0.4998, 0.8315, 0.0126], ["N", 0.5001, 0.3346, 0.0113], ["N", 0.6641, 0.6653, 0.0127], ["N", 0.8324, 0.0024, 0.0126], ["N", 0.6647, 0.1651, 0.0123], ["N", 0.8289, 0.4988, 0.0122], ["N", 0.9957, 0.8322, 0.0128], ["N", 0.9988, 0.3363, 0.0124], ["Ga", 0.1661, 0.6653, 0.0511], ["Ga", 0.333, 0.9999, 0.0515], ["Ga", 0.166, 0.1665, 0.0513], ["Ga", 0.333, 0.5, 0.0511], ["Ga", 0.5002, 0.8327, 0.0511], ["Ga", 0.501, 0.3342, 0.0506], ["Ga", 0.6667, 0.6664, 0.051], ["Ga", 0.8332, 0.0007, 0.0511], ["Ga", 0.6669, 0.1669, 0.0509], ["Ga", 0.8329, 0.4999, 0.0506], ["Ga", 0.999, 0.833, 0.0513], ["Ga", 0.9999, 0.3342, 0.0509], ["N", 0.0, 0.5, 0.0638], ["N", 0.1667, 0.8333, 0.0638], ["N", 0.0, 0.0, 0.0638], ["N", 0.1667, 0.3333, 0.0638], ["N", 0.3333, 0.6667, 0.0638], ["N", 0.3333, 0.1667, 0.0638], ["N", 0.5, 0.5, 0.0638], ["N", 0.6667, 0.8333, 0.0638], ["N", 0.5, 0.0, 0.0638], ["N", 0.6667, 0.3333, 0.0638], ["N", 0.8333, 0.6667, 0.0638], ["N", 0.8333, 0.1667, 0.0638], ["Ga", 0.0, 0.5, 0.1024], ["Ga", 0.1667, 0.8333, 0.1024], ["Ga", 0.0, 0.0, 0.1024], ["Ga", 0.1667, 0.3333, 0.1024], ["Ga", 0.3333, 0.6667, 0.1024], ["Ga", 0.3333, 0.1667, 0.1024], ["Ga", 0.5, 0.5, 0.1024], ["Ga", 0.6667, 0.8333, 0.1024], ["Ga", 0.5, 0.0, 0.1024], ["Ga", 0.6667, 0.3333, 0.1024], ["Ga", 0.8333, 0.6667, 0.1024], ["Ga", 0.8333, 0.1667, 0.1024], ["N", 0.1667, 0.6667, 0.115], ["N", 0.3333, 1.0, 0.115], ["N", 0.1667, 0.1667, 0.115], ["N", 0.3333, 0.5, 0.115], ["N", 0.5, 0.8333, 0.115], ["N", 0.5, 0.3333, 0.115], ["N", 0.6667, 0.6667, 0.115], ["N", 0.8333, 1.0, 0.115], ["N", 0.6667, 0.1667, 0.115], ["N", 0.8333, 0.5, 0.115], ["N", 0.0, 0.8333, 0.115], ["N", 1.0, 0.3333, 0.115], ["Ga", 0.1667, 0.6667, 0.1536], ["Ga", 0.3333, 1.0, 0.1536], ["Ga", 0.1667, 0.1667, 0.1536], ["Ga", 0.3333, 0.5, 0.1536], ["Ga", 0.5, 0.8333, 0.1536], ["Ga", 0.5, 0.3333, 0.1536], ["Ga", 0.6667, 0.6667, 0.1536], ["Ga", 0.8333, 1.0, 0.1536], ["Ga", 0.6667, 0.1667, 0.1536], ["Ga", 0.8333, 0.5, 0.1536], ["Ga", 0.0, 0.8333, 0.1536], ["Ga", 1.0, 0.3333, 0.1536], ["N", 0.0, 0.5, 0.1662], ["N", 0.1667, 0.8333, 0.1662], ["N", 0.0, 0.0, 0.1662], ["N", 0.1667, 0.3333, 0.1662], ["N", 0.3333, 0.6667, 0.1662], ["N", 0.3333, 0.1667, 0.1662], ["N", 0.5, 0.5, 0.1662], ["N", 0.6667, 0.8333, 0.1662], ["N", 0.5, 0.0, 0.1662], ["N", 0.6667, 0.3333, 0.1662], ["N", 0.8333, 0.6667, 0.1662], ["N", 0.8333, 0.1667, 0.1662], ["Ga", 0.0, 0.5, 0.2048], ["Ga", 0.1667, 0.8333, 0.2048], ["Ga", 0.0, 0.0, 0.2048], ["Ga", 0.1667, 0.3333, 0.2048], ["Ga", 0.3333, 0.6667, 0.2048], ["Ga", 0.3333, 0.1667, 0.2048], ["Ga", 0.5, 0.5, 0.2048], ["Ga", 0.6667, 0.8333, 0.2048], ["Ga", 0.5, 0.0, 0.2048], ["Ga", 0.6667, 0.3333, 0.2048], ["Ga", 0.8333, 0.6667, 0.2048], ["Ga", 0.8333, 0.1667, 0.2048], ["N", 0.1667, 0.6667, 0.2174], ["N", 0.3333, 1.0, 0.2174], ["N", 0.1667, 0.1667, 0.2174], ["N", 0.3333, 0.5, 0.2174], ["N", 0.5, 0.8333, 0.2174], ["N", 0.5, 0.3333, 0.2174], ["N", 0.6667, 0.6667, 0.2174], ["N", 0.8333, 1.0, 0.2174], ["N", 0.6667, 0.1667, 0.2174], ["N", 0.8333, 0.5, 0.2174], ["N", 0.0, 0.8333, 0.2174], ["N", 1.0, 0.3333, 0.2174], ["H", 0.3333, 1.0, 0.2375], ["H", 0.1667, 0.1667, 0.2375], ["H", 0.3333, 0.5, 0.2375], ["H", 0.5, 0.8333, 0.2375], ["H", 0.6667, 0.6667, 0.2375], ["H", 0.6667, 0.1667, 0.2375], ["H", 0.8333, 0.5, 0.2375], ["H", 0.0, 0.8333, 0.2375], ["H", 1.0, 0.3333, 0.2375], ["O", 0.1372, 0.7038, 0.9209], ["O", 0.8372, 0.6808, 0.9631], ["O", 0.6228, 0.6879, 0.92], ["Ga", 0.6771, 0.312, 0.6534], ["Nb", 0.168, 0.5039, 0.6036], ["Nb", 0.8352, 0.1494, 0.67], ["O", 0.5721, 0.2291, 0.8383], ["O", 0.7745, 0.0637, 0.7652], ["Nb", 0.2538, 0.731, 0.8868], ["Nb", 0.1057, 0.185, 0.8436], ["Nb", 0.3256, 0.9679, 0.6137], ["O", 0.849, 0.7958, 0.6338], ["O", 0.7571, 0.4714, 0.8545], ["O", 0.001, 0.0045, 0.9628], ["O", 0.1556, 0.8253, 0.6284], ["O", 0.1629, 0.3518, 0.8634], ["O", 0.6317, 0.9458, 0.8683], ["O", 0.6234, 0.4231, 0.6376], ["O", 0.2218, 0.2825, 0.816], ["Nb", 0.4291, 0.943, 0.6684], ["Nb", 0.603, 0.3199, 0.7725], ["O", 0.6326, 0.6868, 0.8609], ["O", 0.5438, 0.6872, 0.6441], ["Nb", 0.7902, 0.0414, 0.8024], ["Nb", 0.4425, 0.1844, 0.7073], ["Nb", 0.5018, 0.355, 0.6087], ["O", 0.2916, 0.1931, 0.6901], ["O", 0.6903, 0.1484, 0.9165], ["O", 0.2437, 0.8869, 0.8753], ["O", 0.9652, 0.5005, 0.9627], ["O", 0.4743, 0.5247, 0.9643], ["O", 0.5504, 0.1468, 0.7788], ["Nb", 0.5676, 0.3435, 0.8623], ["Nb", 0.7248, 0.1572, 0.7382], ["Nb", 0.1584, 0.1614, 0.9487], ["O", 0.187, 0.9083, 0.5841], ["O", 0.766, 0.4109, 0.7976], ["O", 0.0234, 0.1961, 0.6652], ["Nb", 0.6539, 0.0438, 0.6088], ["O", 0.3338, 0.68, 0.9629], ["Ga", 0.4036, 0.4252, 0.8147], ["O", 0.6965, 0.8403, 0.9645], ["O", 0.8148, 0.9739, 0.9135], ["O", 0.3663, 0.1644, 0.5935], ["O", 0.6427, 0.1766, 0.6282], ["O", 0.3914, 0.7737, 0.9161], ["O", 0.2027, 0.5198, 0.6401], ["O", 0.8381, 0.4818, 0.92], ["O", 0.4523, 0.2104, 0.8901], ["O", 0.1835, 0.089, 0.8601], ["O", 0.7638, 0.3323, 0.7461], ["Nb", 0.3714, 0.6065, 0.6612], ["O", 0.8291, 0.1495, 0.7075], ["O", 0.9594, 0.0734, 0.8165], ["O", 0.5894, 0.281, 0.6854], ["O", 0.1153, 0.035, 0.6391], ["O", 0.9793, 0.414, 0.8356], ["O", 0.8431, 0.313, 0.6619], ["O", 0.4583, 0.969, 0.9656], ["Nb", 0.7896, 0.8215, 0.9347], ["O", 0.1509, 0.8031, 0.9655], ["O", 0.3441, 0.9877, 0.6957], ["O", 0.8503, 0.1994, 0.9636], ["O", 0.3499, 0.4766, 0.6828], ["O", 0.1723, 0.1316, 0.9122], ["Nb", 0.4374, 0.616, 0.9372], ["O", 0.4893, 0.4908, 0.5897], ["O", 0.9631, 0.3169, 0.9106], ["O", 0.3213, 0.4821, 0.9174], ["Nb", 0.1999, 0.1923, 0.6575], ["O", 0.329, 0.3162, 0.6342], ["O", 0.3125, 0.6563, 0.5877], ["O", 0.1576, 0.3122, 0.9638], ["O", 0.7969, 0.2596, 0.8695], ["O", 0.6558, 0.8713, 0.8142], ["Nb", 0.9998, 0.8461, 0.611], ["O", 0.4878, 0.2852, 0.7383], ["O", 0.378, 0.0726, 0.6453], ["O", 0.676, 0.3091, 0.9623], ["O", 0.4991, 0.3843, 0.7905], ["O", 0.1652, 0.3515, 0.5886], ["O", 0.928, 0.7823, 0.9198], ["O", 0.9009, 0.6951, 0.5882], ["O", 0.3718, 0.7168, 0.8628], ["Nb", 0.0042, 0.3645, 0.8752], ["O", 0.3052, 0.1613, 0.9648], ["O", 0.4547, 0.3983, 0.8483], ["O", 0.658, 0.8618, 0.5939], ["O", 0.4395, 0.6025, 0.8186], ["Nb", 0.2732, 0.0612, 0.8923], ["O", 0.3649, 0.7555, 0.6792], ["O", 0.0118, 0.4983, 0.5895], ["Nb", 0.3136, 0.8439, 0.945], ["Nb", 0.7953, 0.3544, 0.8305], ["O", 0.6139, 0.0346, 0.6751], ["O", 0.7968, 0.1562, 0.5871], ["Nb", 0.7632, 0.0776, 0.8885], ["O", 0.7572, 0.0071, 0.6388], ["O", 0.4884, 0.0002, 0.5866], ["O", 0.9344, 0.1383, 0.8676], ["O", 0.3082, 0.9833, 0.9227], ["O", 0.9841, 0.9756, 0.5896], ["O", 0.0948, 0.564, 0.878], ["O", 0.4359, 0.8908, 0.6302], ["Ga", 0.7008, 0.8154, 0.6273], ["Nb", 0.8042, 0.2979, 0.94], ["O", 0.6382, 0.3516, 0.5874], ["Nb", 0.5386, 0.744, 0.8435], ["Nb", 0.9563, 0.6406, 0.9379], ["O", 0.5516, 0.0844, 0.7256], ["O", 0.7553, 0.1662, 0.8176]]}, "structure_after_r2scan": {"lattice_angstrom": [[9.567, 5.524, 0.0], [-9.567, 5.524, 0.0], [0.0, 0.0, 50.731]], "sites_fractional": [["Ga", 0.999, 0.5001, 0.5528], ["Ga", 0.1685, 0.8387, 0.5509], ["Ga", 0.0005, 0.997, 0.5539], ["Ga", 0.1685, 0.3316, 0.5521], ["Ga", 0.335, 0.6684, 0.5514], ["Ga", 0.3364, 0.1606, 0.5558], ["Ga", 0.5003, 0.499, 0.5533], ["Ga", 0.6691, 0.8345, 0.5563], ["Ga", 0.5005, 0.0005, 0.5503], ["Ga", 0.6652, 0.3337, 0.5526], ["Ga", 0.8417, 0.6682, 0.5538], ["Ga", 0.8339, 0.167, 0.5513], ["N", 0.1665, 0.6686, 0.5403], ["N", 0.3376, 0.0031, 0.5388], ["N", 0.1702, 0.1642, 0.5422], ["N", 0.3354, 0.5006, 0.5401], ["N", 0.5046, 0.833, 0.5406], ["N", 0.4961, 0.3309, 0.5405], ["N", 0.6707, 0.6686, 0.5428], ["N", 0.8337, 0.9982, 0.5411], ["N", 0.6677, 0.1688, 0.5396], ["N", 0.8338, 0.4992, 0.5405], ["N", 0.0006, 0.8345, 0.539], ["N", 0.0014, 0.3334, 0.5401], ["Ga", 0.1663, 0.667, 0.5018], ["Ga", 0.3339, 0.0015, 0.5012], ["Ga", 0.1677, 0.1656, 0.5027], ["Ga", 0.334, 0.4998, 0.5018], ["Ga", 0.5015, 0.8332, 0.5019], ["Ga", 0.4985, 0.3323, 0.5023], ["Ga", 0.6677, 0.6676, 0.503], ["Ga", 0.8332, 0.9988, 0.5024], ["Ga", 0.6668, 0.1676, 0.5014], ["Ga", 0.8334, 0.5002, 0.502], ["Ga", 0.9996, 0.8335, 0.5015], ["Ga", 0.0002, 0.3335, 0.5017], ["N", 0.0, 0.5, 0.4893], ["N", 0.1667, 0.8333, 0.4893], ["N", 0.0, 0.0, 0.4893], ["N", 0.1667, 0.3333, 0.4893], ["N", 0.3333, 0.6667, 0.4893], ["N", 0.3333, 0.1667, 0.4893], ["N", 0.5, 0.5, 0.4893], ["N", 0.6667, 0.8333, 0.4893], ["N", 0.5, 0.0, 0.4893], ["N", 0.6667, 0.3333, 0.4893], ["N", 0.8333, 0.6667, 0.4893], ["N", 0.8333, 0.1667, 0.4893], ["Ga", 0.0, 0.5, 0.4507], ["Ga", 0.1667, 0.8333, 0.4507], ["Ga", 0.0, 0.0, 0.4507], ["Ga", 0.1667, 0.3333, 0.4507], ["Ga", 0.3333, 0.6667, 0.4507], ["Ga", 0.3333, 0.1667, 0.4507], ["Ga", 0.5, 0.5, 0.4507], ["Ga", 0.6667, 0.8333, 0.4507], ["Ga", 0.5, 0.0, 0.4507], ["Ga", 0.6667, 0.3333, 0.4507], ["Ga", 0.8333, 0.6667, 0.4507], ["Ga", 0.8333, 0.1667, 0.4507], ["N", 0.1667, 0.6667, 0.4381], ["N", 0.3333, 1.0, 0.4381], ["N", 0.1667, 0.1667, 0.4381], ["N", 0.3333, 0.5, 0.4381], ["N", 0.5, 0.8333, 0.4381], ["N", 0.5, 0.3333, 0.4381], ["N", 0.6667, 0.6667, 0.4381], ["N", 0.8333, 1.0, 0.4381], ["N", 0.6667, 0.1667, 0.4381], ["N", 0.8333, 0.5, 0.4381], ["N", 0.0, 0.8333, 0.4381], ["N", 1.0, 0.3333, 0.4381], ["Ga", 0.1667, 0.6667, 0.3995], ["Ga", 0.3333, 1.0, 0.3995], ["Ga", 0.1667, 0.1667, 0.3995], ["Ga", 0.3333, 0.5, 0.3995], ["Ga", 0.5, 0.8333, 0.3995], ["Ga", 0.5, 0.3333, 0.3995], ["Ga", 0.6667, 0.6667, 0.3995], ["Ga", 0.8333, 1.0, 0.3995], ["Ga", 0.6667, 0.1667, 0.3995], ["Ga", 0.8333, 0.5, 0.3995], ["Ga", 0.0, 0.8333, 0.3995], ["Ga", 1.0, 0.3333, 0.3995], ["N", 0.0, 0.5, 0.3869], ["N", 0.1667, 0.8333, 0.3869], ["N", 0.0, 0.0, 0.3869], ["N", 0.1667, 0.3333, 0.3869], ["N", 0.3333, 0.6667, 0.3869], ["N", 0.3333, 0.1667, 0.3869], ["N", 0.5, 0.5, 0.3869], ["N", 0.6667, 0.8333, 0.3869], ["N", 0.5, 0.0, 0.3869], ["N", 0.6667, 0.3333, 0.3869], ["N", 0.8333, 0.6667, 0.3869], ["N", 0.8333, 0.1667, 0.3869], ["Ga", 0.0, 0.5, 0.3483], ["Ga", 0.1667, 0.8333, 0.3483], ["Ga", 0.0, 0.0, 0.3483], ["Ga", 0.1667, 0.3333, 0.3483], ["Ga", 0.3333, 0.6667, 0.3483], ["Ga", 0.3333, 0.1667, 0.3483], ["Ga", 0.5, 0.5, 0.3483], ["Ga", 0.6667, 0.8333, 0.3483], ["Ga", 0.5, 0.0, 0.3483], ["Ga", 0.6667, 0.3333, 0.3483], ["Ga", 0.8333, 0.6667, 0.3483], ["Ga", 0.8333, 0.1667, 0.3483], ["N", 0.1667, 0.6667, 0.3357], ["N", 0.3333, 1.0, 0.3357], ["N", 0.1667, 0.1667, 0.3357], ["N", 0.3333, 0.5, 0.3357], ["N", 0.5, 0.8333, 0.3357], ["N", 0.5, 0.3333, 0.3357], ["N", 0.6667, 0.6667, 0.3357], ["N", 0.8333, 1.0, 0.3357], ["N", 0.6667, 0.1667, 0.3357], ["N", 0.8333, 0.5, 0.3357], ["N", 0.0, 0.8333, 0.3357], ["N", 1.0, 0.3333, 0.3357], ["H", 0.3333, 1.0, 0.3156], ["H", 0.1667, 0.1667, 0.3156], ["H", 0.3333, 0.5, 0.3156], ["H", 0.5, 0.8333, 0.3156], ["H", 0.6667, 0.6667, 0.3156], ["H", 0.6667, 0.1667, 0.3156], ["H", 0.8333, 0.5, 0.3156], ["H", 0.0, 0.8333, 0.3156], ["H", 1.0, 0.3333, 0.3156], ["Ga", 0.9976, 0.5011, 0.9991], ["Ga", 0.1634, 0.8316, 0.0018], ["Ga", 0.9957, 0.9971, 0.001], ["Ga", 0.1644, 0.3336, 0.0003], ["Ga", 0.3327, 0.667, 0.0], ["Ga", 0.3318, 0.1657, 0.0013], ["Ga", 0.4975, 0.5024, 0.9991], ["Ga", 0.668, 0.8334, 0.0003], ["Ga", 0.4994, 0.9993, 0.0016], ["Ga", 0.6672, 0.3317, 0.9982], ["Ga", 0.83, 0.6651, 0.9994], ["Ga", 0.8349, 0.1697, 0.9997], ["N", 0.1654, 0.6648, 0.0129], ["N", 0.3314, 0.9996, 0.0134], ["N", 0.1637, 0.1655, 0.0131], ["N", 0.3303, 0.4995, 0.0126], ["N", 0.501, 0.8322, 0.0129], ["N", 0.5008, 0.3348, 0.011], ["N", 0.665, 0.6652, 0.0127], ["N", 0.833, 0.0028, 0.0127], ["N", 0.6664, 0.1664, 0.0125], ["N", 0.83, 0.4989, 0.0123], ["N", 0.9968, 0.8321, 0.013], ["N", 0.0004, 0.3367, 0.0125], ["Ga", 0.1663, 0.6655, 0.0511], ["Ga", 0.333, 1.0, 0.0516], ["Ga", 0.166, 0.1666, 0.0513], ["Ga", 0.3329, 0.5, 0.051], ["Ga", 0.5003, 0.8328, 0.0512], ["Ga", 0.5012, 0.3343, 0.0504], ["Ga", 0.6666, 0.6663, 0.0509], ["Ga", 0.8332, 0.0007, 0.0511], ["Ga", 0.6671, 0.1673, 0.0509], ["Ga", 0.8328, 0.4999, 0.0506], ["Ga", 0.9991, 0.8329, 0.0513], ["Ga", 0.0003, 0.3343, 0.0509], ["N", 0.0, 0.5, 0.0638], ["N", 0.1667, 0.8333, 0.0638], ["N", 0.0, 0.0, 0.0638], ["N", 0.1667, 0.3333, 0.0638], ["N", 0.3333, 0.6667, 0.0638], ["N", 0.3333, 0.1667, 0.0638], ["N", 0.5, 0.5, 0.0638], ["N", 0.6667, 0.8333, 0.0638], ["N", 0.5, 0.0, 0.0638], ["N", 0.6667, 0.3333, 0.0638], ["N", 0.8333, 0.6667, 0.0638], ["N", 0.8333, 0.1667, 0.0638], ["Ga", 0.0, 0.5, 0.1024], ["Ga", 0.1667, 0.8333, 0.1024], ["Ga", 0.0, 0.0, 0.1024], ["Ga", 0.1667, 0.3333, 0.1024], ["Ga", 0.3333, 0.6667, 0.1024], ["Ga", 0.3333, 0.1667, 0.1024], ["Ga", 0.5, 0.5, 0.1024], ["Ga", 0.6667, 0.8333, 0.1024], ["Ga", 0.5, 0.0, 0.1024], ["Ga", 0.6667, 0.3333, 0.1024], ["Ga", 0.8333, 0.6667, 0.1024], ["Ga", 0.8333, 0.1667, 0.1024], ["N", 0.1667, 0.6667, 0.115], ["N", 0.3333, 1.0, 0.115], ["N", 0.1667, 0.1667, 0.115], ["N", 0.3333, 0.5, 0.115], ["N", 0.5, 0.8333, 0.115], ["N", 0.5, 0.3333, 0.115], ["N", 0.6667, 0.6667, 0.115], ["N", 0.8333, 1.0, 0.115], ["N", 0.6667, 0.1667, 0.115], ["N", 0.8333, 0.5, 0.115], ["N", 0.0, 0.8333, 0.115], ["N", 1.0, 0.3333, 0.115], ["Ga", 0.1667, 0.6667, 0.1536], ["Ga", 0.3333, 1.0, 0.1536], ["Ga", 0.1667, 0.1667, 0.1536], ["Ga", 0.3333, 0.5, 0.1536], ["Ga", 0.5, 0.8333, 0.1536], ["Ga", 0.5, 0.3333, 0.1536], ["Ga", 0.6667, 0.6667, 0.1536], ["Ga", 0.8333, 1.0, 0.1536], ["Ga", 0.6667, 0.1667, 0.1536], ["Ga", 0.8333, 0.5, 0.1536], ["Ga", 0.0, 0.8333, 0.1536], ["Ga", 1.0, 0.3333, 0.1536], ["N", 0.0, 0.5, 0.1662], ["N", 0.1667, 0.8333, 0.1662], ["N", 0.0, 0.0, 0.1662], ["N", 0.1667, 0.3333, 0.1662], ["N", 0.3333, 0.6667, 0.1662], ["N", 0.3333, 0.1667, 0.1662], ["N", 0.5, 0.5, 0.1662], ["N", 0.6667, 0.8333, 0.1662], ["N", 0.5, 0.0, 0.1662], ["N", 0.6667, 0.3333, 0.1662], ["N", 0.8333, 0.6667, 0.1662], ["N", 0.8333, 0.1667, 0.1662], ["Ga", 0.0, 0.5, 0.2048], ["Ga", 0.1667, 0.8333, 0.2048], ["Ga", 0.0, 0.0, 0.2048], ["Ga", 0.1667, 0.3333, 0.2048], ["Ga", 0.3333, 0.6667, 0.2048], ["Ga", 0.3333, 0.1667, 0.2048], ["Ga", 0.5, 0.5, 0.2048], ["Ga", 0.6667, 0.8333, 0.2048], ["Ga", 0.5, 0.0, 0.2048], ["Ga", 0.6667, 0.3333, 0.2048], ["Ga", 0.8333, 0.6667, 0.2048], ["Ga", 0.8333, 0.1667, 0.2048], ["N", 0.1667, 0.6667, 0.2174], ["N", 0.3333, 1.0, 0.2174], ["N", 0.1667, 0.1667, 0.2174], ["N", 0.3333, 0.5, 0.2174], ["N", 0.5, 0.8333, 0.2174], ["N", 0.5, 0.3333, 0.2174], ["N", 0.6667, 0.6667, 0.2174], ["N", 0.8333, 1.0, 0.2174], ["N", 0.6667, 0.1667, 0.2174], ["N", 0.8333, 0.5, 0.2174], ["N", 0.0, 0.8333, 0.2174], ["N", 1.0, 0.3333, 0.2174], ["H", 0.3333, 1.0, 0.2375], ["H", 0.1667, 0.1667, 0.2375], ["H", 0.3333, 0.5, 0.2375], ["H", 0.5, 0.8333, 0.2375], ["H", 0.6667, 0.6667, 0.2375], ["H", 0.6667, 0.1667, 0.2375], ["H", 0.8333, 0.5, 0.2375], ["H", 0.0, 0.8333, 0.2375], ["H", 1.0, 0.3333, 0.2375], ["O", 0.1446, 0.7034, 0.9214], ["O", 0.8407, 0.6805, 0.9632], ["O", 0.6317, 0.6936, 0.9203], ["Ga", 0.6784, 0.2981, 0.6544], ["Nb", 0.1692, 0.4997, 0.6036], ["Nb", 0.8399, 0.1372, 0.6702], ["O", 0.5807, 0.2225, 0.842], ["O", 0.7694, 0.0488, 0.7659], ["Nb", 0.2615, 0.7321, 0.8876], ["Nb", 0.114, 0.1849, 0.8434], ["Nb", 0.3279, 0.959, 0.6142], ["O", 0.8525, 0.7901, 0.6337], ["O", 0.7648, 0.4705, 0.855], ["O", 0.9982, 0.9993, 0.9633], ["O", 0.1577, 0.8137, 0.6281], ["O", 0.1721, 0.3511, 0.8634], ["O", 0.647, 0.9386, 0.8701], ["O", 0.6251, 0.409, 0.6384], ["O", 0.2267, 0.2831, 0.8155], ["Nb", 0.4351, 0.9292, 0.6686], ["Nb", 0.5968, 0.3091, 0.7741], ["O", 0.6287, 0.666, 0.8624], ["O", 0.545, 0.669, 0.6432], ["Nb", 0.7938, 0.0337, 0.8033], ["Nb", 0.4429, 0.1663, 0.708], ["Nb", 0.5073, 0.3492, 0.6089], ["O", 0.2929, 0.1755, 0.6897], ["O", 0.6982, 0.1486, 0.9169], ["O", 0.2536, 0.8888, 0.8758], ["O", 0.9725, 0.5042, 0.9632], ["O", 0.4752, 0.5246, 0.964], ["O", 0.5188, 0.1407, 0.7849], ["Nb", 0.5752, 0.3472, 0.8634], ["Nb", 0.7292, 0.1417, 0.7381], ["Nb", 0.1552, 0.1554, 0.9486], ["O", 0.1905, 0.9067, 0.5845], ["O", 0.7604, 0.3963, 0.7991], ["O", 0.027, 0.1817, 0.6647], ["Nb", 0.6561, 0.0335, 0.6088], ["O", 0.341, 0.6865, 0.9634], ["Ga", 0.4079, 0.4266, 0.814], ["O", 0.695, 0.8363, 0.9647], ["O", 0.8311, 0.9805, 0.9156], ["O", 0.3726, 0.1618, 0.5935], ["O", 0.6459, 0.1643, 0.629], ["O", 0.4017, 0.7845, 0.9169], ["O", 0.2035, 0.5094, 0.6401], ["O", 0.8449, 0.4826, 0.9201], ["O", 0.4552, 0.2172, 0.8914], ["O", 0.1929, 0.0895, 0.8598], ["O", 0.7573, 0.3086, 0.7489], ["Nb", 0.373, 0.59, 0.6608], ["O", 0.8377, 0.141, 0.7073], ["O", 0.9662, 0.0743, 0.8166], ["O", 0.5925, 0.2648, 0.6866], ["O", 0.125, 0.0267, 0.6382], ["O", 0.9833, 0.4081, 0.8365], ["O", 0.8456, 0.3, 0.6626], ["O", 0.4658, 0.9758, 0.9661], ["Nb", 0.7982, 0.8223, 0.9359], ["O", 0.1562, 0.8065, 0.9657], ["O", 0.3491, 0.9704, 0.6961], ["O", 0.854, 0.2005, 0.9639], ["O", 0.3484, 0.4587, 0.6823], ["O", 0.1752, 0.1294, 0.9122], ["Nb", 0.4461, 0.6251, 0.9375], ["O", 0.4958, 0.4865, 0.59], ["O", 0.9707, 0.3186, 0.9111], ["O", 0.3265, 0.4983, 0.917], ["Nb", 0.2059, 0.1826, 0.6575], ["O", 0.3352, 0.3084, 0.6345], ["O", 0.3146, 0.6522, 0.5878], ["O", 0.1589, 0.3082, 0.9637], ["O", 0.8066, 0.2566, 0.8704], ["O", 0.6688, 0.8645, 0.8167], ["Nb", 0.0039, 0.8416, 0.611], ["O", 0.4846, 0.2657, 0.7386], ["O", 0.3834, 0.0614, 0.6459], ["O", 0.6814, 0.3121, 0.9622], ["O", 0.5067, 0.3987, 0.7886], ["O", 0.1684, 0.3487, 0.5885], ["O", 0.9376, 0.7848, 0.9206], ["O", 0.9043, 0.6914, 0.5881], ["O", 0.383, 0.7195, 0.8645], ["Nb", 0.0139, 0.3645, 0.8757], ["O", 0.3001, 0.1534, 0.965], ["O", 0.4596, 0.3888, 0.8465], ["O", 0.6589, 0.853, 0.5937], ["O", 0.4414, 0.6017, 0.8199], ["Nb", 0.279, 0.0635, 0.8922], ["O", 0.3722, 0.7411, 0.6788], ["O", 0.0132, 0.4942, 0.5894], ["Nb", 0.3214, 0.8509, 0.9454], ["Nb", 0.7975, 0.3467, 0.8319], ["O", 0.6195, 0.0215, 0.676], ["O", 0.7977, 0.1483, 0.5871], ["Nb", 0.7765, 0.0764, 0.8895], ["O", 0.7566, 0.9935, 0.6386], ["O", 0.4901, 0.9922, 0.5869], ["O", 0.945, 0.1367, 0.8681], ["O", 0.312, 0.9858, 0.9231], ["O", 0.9865, 0.9708, 0.5897], ["O", 0.1036, 0.5638, 0.8783], ["O", 0.4372, 0.8783, 0.6301], ["Ga", 0.7003, 0.8036, 0.627], ["Nb", 0.8088, 0.2983, 0.9399], ["O", 0.6448, 0.346, 0.5878], ["Nb", 0.5457, 0.7371, 0.8453], ["Nb", 0.9641, 0.6412, 0.9381], ["O", 0.552, 0.0674, 0.7279], ["O", 0.7569, 0.1578, 0.818]]}, "definitions": "The barrier for holes is the channel's valence edge less the insulator's, and that for electrons is the insulator's conduction edge less the channel's. By our own rule, the glass's valence edge passes over one filled level for every 20 anions, which in oxides usually puts it 0.2 to 0.7 eV under the highest, and with nitrogen can put it further. Its conduction edge passes over up to as many empty levels that are spread over fewer than ten atoms.", "run_times": ["r²SCAN and HSE06 on the channel's crystal (4 atoms): 11 s on 16 vCPUs (Intel Xeon).", "melt, quench and vibrations of the glass with PET-MAD, 6 runs (102 atoms): 2,081 to 2,597 s each on 4 vCPUs (AMD EPYC).", "r²SCAN relaxation of the glass in the DFT code, 6 runs (102 atoms): 242 to 1,016 s each on 16 vCPUs (AMD EPYC, Intel Xeon).", "levels of the glass in the DFT code, once with HSE06 and twice with dielectric-dependent PBE0, 6 runs (102 atoms): 358 to 429 s each on 16 vCPUs (AMD EPYC).", "melt and quench of the insulator on the channel with PET-MAD, 10 runs (279 atoms): 585 to 1,452 s each on 16 vCPUs (AMD EPYC, Intel Xeon).", "r²SCAN relaxation of the stack in the DFT code, 10 runs (369 atoms): 603 to 1,442 s each on 16 vCPUs (Intel Xeon)."]}